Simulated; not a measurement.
{"formula": "NaVO2F2", "space_group": "P2_1", "property": "point defect", "of": {"defect": "interstitial H"}, "method": {"name": "HSE06 supercell at one k-point, with the atoms held where r²SCAN left them after a search in PBEsol, and corrected for its size", "program": "VASP 6.6.1, with our DFT code for the band gap and the permittivities, and pydefect 0.10.1 for the correction"}, "notes": ["Charges from +1 to −1 were calculated, in a supercell of 72 atoms whose images lie 9.5 Å apart. There, at one mean-value k-point, away from Γ, VASP relaxed twelve defect structures with PBEsol, and then, with r²SCAN, the best at each charge that the defect held. A relaxation stops, often at its first step in the second functional, once it is predicted to gain under 4 meV more in the first or 8 meV in the second, and that gain is counted. One that runs out of steps may have up to 50 meV left. The size correction (after Kumagai and Oba) uses a static permittivity of 6 to 23 by axis.", "Only its likeliest places were calculated, so a lower one may have been missed. Only the nearest neighbours are listed, so longer bonds may be left out.", "In such a compound of V, HSE06's gap may be too wide as well as too narrow, and the levels' depths err with it.", "The remaining notes are on the crystal's structure and ground state.", "In a chromate or an alkali metal's vanadate, the gap in r²SCAN can be too wide, as four were by 15 to 23% in our tests."], "caution": "Some of these results are doubtful; see the notes after them.", "structure": {"cell": {"a": 6.38, "b": 3.532, "c": 7.151, "beta": 109.55}, "sites": [["Na", "2a", 0.1294, 0, 0.2143], ["V", "2a", 0.3638, 0.0394, 0.7854], ["O", "2a", 0.2162, 0.0427, 0.5582], ["O", "2a", 0.4065, 0.5116, 0.8598], ["F", "2a", 0.1237, 0.9988, 0.8873], ["F", "2a", 0.3587, 0.4985, 0.2423]], "relaxed_in": "r²SCAN", "starting_structure": "a measured one from the Crystallography Open Database"}, "values": {"host_band_gap_eV": 3.86, "stable_charges": [1, 0], "further_charges_may_be_stable": true, "transition_levels": [{"charges": "+1/0", "above_valence_band_eV": 2.61, "below_conduction_band_eV": 1.25}]}, "ground_state": {"method": "r²SCAN", "program": "our DFT code", "energy_above_hull_meV_per_atom": 0, "magnetic_order": "none"}, "notes_on_the_results": {"notes": ["VASP then ran HSE06 on two of the defect's structures and on the perfect cell, with the atoms held. Those are the states that were stable in r²SCAN or might become so, and the hybrid hasn't tested any other charge. The valence-band top is the perfect cell's highest level, moved by r²SCAN's step from its k-point to the true top, and the gap of 3.9 eV is HSE06's by our DFT code.", "As the Fermi level rises through the gap, the defect's charge goes from +1 to 0. (+1/0) lies 2.61 eV above the valence-band top and 1.25 eV below the conduction-band bottom. No negative state was found to be stable in the gap (but no starting structure put a second electron into the first one's distortion).", "Counting from the valence-band top, the study from r²SCAN's energies, in the same gap, has (+1/0) at 2.61 eV. That study's energy at a charge of 0 isn't plain r²SCAN's, whose self-interaction tends to spread a carrier. The trapped electron's energy is taken from its orbital, as calculated in the same structure without that carrier.", "At a charge of +1, it has 1 O at 0.99 Å. At a charge of 0, with one unpaired electron and 71% of the atoms' spin on one V, it has 1 O at 0.98 Å.", "At a charge of 0, HSE06 leaves a force of 1.0 eV/Å, net of any in the perfect cell, on an atom, so that state might gain up to some tenths of an eV by relaxing. With self-interaction taken out, the study in r²SCAN traps an electron 1.25 eV from the conduction-band bottom, at a charge of 0. Methods can differ by half an eV or more on such a carrier, even on one structure."], "on_the_method": {"known_error": "This sort of defect wasn't checked systematically, but donors' levels deeper than 0.1 eV were 0.3 eV from measured ones on average, and anion vacancies' 0.5 eV."}}, "run_times": {"this_property": ["Our DFT code, r²SCAN single point (12 atoms, 60 k-points): 9 s on 4 vCPUs (AMD EPYC).", "Our DFT code, HSE06 single point with band energies (12 atoms, 60 k-points, bands at 4 k-points): 59 s on 16 vCPUs (AMD EPYC).", "Our DFT code, r²SCAN single point with band energies (12 atoms, 128 k-points, bands at 4 k-points): 13 s on 4 vCPUs (AMD EPYC).", "Our DFT code, r²SCAN DFPT Γ-point phonons, permittivity and Born charges with their ground state (12 atoms, 60 k-points, further k-points of its own for the field's response): 30 s on 16 vCPUs (AMD EPYC).", "pydefect, finite-size charge corrections, 19 runs: 2 to 5 s each on 4 vCPUs (AMD EPYC), summing to 60 s.", "Its runs, timed or not, include those on the perfect crystal, and the semilocal search for the defect's structures."]}}